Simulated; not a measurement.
{"formula": "Sr2PbSnO6", "space_group": "P2_1/c", "property": "effective masses", "method": {"name": "r²SCAN without spin–orbit coupling or phonons, as the bare bands' conductivity masses, averaged over each edge's carriers at 300 K", "program": "The DFT code and BoltzTraP2 26.3.1", "known_error": "In our tests against HSE06 with spin–orbit coupling, r²SCAN's mean masses were 8% off for the electrons of 12 semiconductors and 13% off for the holes of nine, which were mostly too light."}, "notes": ["A carrier's mass is the harmonic mean over directions.", "The distance to the next band is the least at one k-point, among the states within 0.1 eV of the edge.", "Coordinates of k are in the reciprocal axes of the conventional cell.", "The remaining notes are on the crystal's structure and ground state.", "The gap of an oxide of Zn, Cd, In or tetravalent Sn in r²SCAN is often half the real one."], "caution": "Some of these results are doubtful; see the notes after them.", "structure": {"cell": {"a": 5.8, "b": 5.871, "c": 10.058, "beta": 125.13}, "sites": [["Sr", "4e", 0.2596, 0.0406, 0.7502], ["Pb", "2a", 0, 0, 0], ["Sn", "2d", 0.5, 0, 0.5], ["O", "4e", 0.173, 0.0255, 0.2566], ["O", "4e", 0.2576, 0.7031, 0.0433], ["O", "4e", 0.3443, 0.2155, 0.0451]], "relaxed_in": "r²SCAN", "starting_structure": "a calculated one from the Alexandria database"}, "values": {"electron_mass_mₑ": 0.51, "electron_masses_by_direction_mₑ": {"along b": 0.43, "at 3° from the normal to the ab plane": 0.52, "at 3° from a": 0.6}, "electron_density_of_states_mass_mₑ": 0.5, "effective_density_of_conduction_states_at_300_K_per_cm3": 9e+18, "conduction_bottom_at": "Γ", "distance_to_the_next_conduction_band_eV": 2.03, "hole_mass_mₑ": 2.6, "hole_masses_by_direction_mₑ": {"at 12° from a": 2.3, "along b": 2.6, "at 12° from the normal to the ab plane": 3.0}, "hole_density_of_states_mass_mₑ": 4.0, "effective_density_of_valence_states_at_300_K_per_cm3": 2e+20, "valence_top_at": "zone-boundary point k = (0.5, 0.5, −0.5)", "distance_to_the_next_valence_band_eV": 0.0}, "ground_state": {"method": "r²SCAN", "program": "dft", "energy_above_hull_meV_per_atom": 8, "magnetic_order": "none"}, "notes_on_the_results": {"notes": ["Two bands meet at the valence top, to within 5 meV.", "HSE06 puts the valence top at Γ, so the holes' masses may differ from these."]}, "run_times": {"this_property": ["r²SCAN single point with band energies, 6 runs (20 atoms, 36 k-points): from 6 s (bands at 63 k-points) to 22 s (bands at 258 k-points) on 16 vCPUs, summing to 77 s.", "BoltzTraP2, band interpolation and Boltzmann transport (20 atoms, 11 bands, 612 irreducible k-points): 25 s on 4 vCPUs (Intel Xeon).", "Together these used 22 vCPU-minutes."]}}